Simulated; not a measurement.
{"formula": "VS2", "space_group": "P-3m1", "property": "a calculation that gave no result", "of": {"calculation": "a core-hole calculation", "settings": {"element": "V", "functional": "hse06"}}, "method": {"name": "a core-hole calculation in HSE06, for the crystal as relaxed in r²SCAN+rVV10", "program": "dft"}, "notes": ["The remaining notes are on the crystal's structure and ground state.", "A real form can lie above another if it is made at high pressure or temperature. DFT can also misrank two forms, as r²SCAN puts rutile above anatase, and hcp Co above bcc.", "r²SCAN+rVV10 can give a metal moments that are too large, or that the real one lacks, and can choose the wrong order."], "caution": "The crystal's structure or ground state is in some doubt; see the notes after the results.", "structure": {"cell": {"a": 3.257, "c": 5.747}, "sites": [["V", "1a", 0, 0, 0], ["S", "2d", "1/3", "2/3", 0.2472]], "relaxed_in": "r²SCAN+rVV10", "starting_structure": "a calculated one from the Materials Project"}, "ground_state": {"method": "r²SCAN+rVV10", "program": "dft", "energy_above_hull_meV_per_atom": 27, "magnetic_order": "ferromagnetic", "kind_of_order_is_decided_in_this_method": false}, "notes_on_the_results": {"notes": ["The DFT code gave no binding energy for this hole.", "The remaining notes are on the crystal's structure and ground state.", "Another structure of this formula, one from the Materials Project in space group P6_3/mmc, lies 13 meV per atom below the crystal.", "The magnetic order is undecided, since the lowest states are too close to rank with confidence.", "The V ions lie on a symmetry axis and, by a rough count from the net moment, may have their d level partly filled, and no run started from a Jahn–Teller distortion that alternates from ion to ion. So r²SCAN+rVV10 could have missed a gap that needs such a distortion, or an order of the orbitals or charges.", "The ground state's bands, in r²SCAN+rVV10, touch or overlap only slightly, and that functional can close a real gap."]}, "run_times": {"this_calculation": ["HSE06 single point (3 atoms, 726 k-points, spin-polarised): 31 s on 16 vCPUs (AMD EPYC).", "HSE06 ΔSCF core-level binding energy from a ground state and a core-hole run (54 atoms, 36 k-points, spin-polarised): 67 min on 32 vCPUs (Intel Xeon).", "Together these used 36 vCPU-hours."]}}